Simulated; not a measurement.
{"formula": "Ca2Pd2In", "space_group": "C2/c", "property": "relaxed structure and formation energy", "method": {"name": "r²SCAN", "program": "dft", "known_error": "On alloys and other crystals with few anions or none in our tests, it missed measured formation enthalpies by 0.05 eV per atom and volumes by 1.5% on average."}, "notes": ["A learned potential took the relaxation's first steps, and DFT finished it. No distortion of lower symmetry was looked for, except any that an order of spins or orbitals brings, so the crystal may be unstable against one.", "The hull is built from a list of measured and predicted phases of these elements, in the same method. Most of those were relaxed by a learned potential and then loosely by DFT, which in a few left the potential's cell as it was.", "In our tests the cohesive energies of 22 transition metals missed by 0.4 eV per atom on average, and a compound carries its elements' errors in proportion.", "The states at the Fermi level are averaged over about 0.1 eV.", "Our list of phases has no other structure of this formula, so none was compared."], "structure": {"cell": {"a": 10.148, "b": 5.73, "c": 8.157, "beta": 104.75}, "sites": [["Ca", "8f", 0.1489, 0.1472, 0.1494], ["Pd", "8f", 0.1338, 0.362, 0.5028], ["In", "4e", 0, 0.6519, 0.25]], "relaxed_in": "r²SCAN", "before_relaxation": {"source": "a calculated one from the Materials Project", "space_group": "C2/c", "cell": {"a": 10.164, "b": 5.748, "c": 8.167, "beta": 104.73}, "sites": [["Ca", "8f", 0.1489, 0.1465, 0.1492], ["Pd", "8f", 0.1339, 0.362, 0.5028], ["In", "4e", 0, 0.6522, 0.25]]}}, "values": {"formation_energy_eV_per_atom": -0.768, "energy_above_hull_meV_per_atom": 0, "cohesive_energy_eV_per_atom": 3.72, "band_gap_eV": 0.0, "states_at_fermi_level_per_eV_per_atom": 0.28, "unenhanced_sommerfeld_coefficient_mJ_per_K2_per_mol_of_atoms": 0.67, "density_g_per_cm3": 5.91, "volume_Å3_per_atom": 22.93, "magnetic_order": "none", "dimensions_of_bonding": 3, "is_polar": false, "nearest_neighbours_Å": {"Pd–In": 2.7, "Pd–Pd": 2.7, "Ca–Pd": 3.04}, "neighbours": {"Ca": "6 Pd at 3.04 to 3.24 Å, 4 In at 3.41 to 3.46 Å and 5 Ca at 3.66 to 3.79 Å", "Pd": "2 Pd at 2.70 and 3.13 Å, 2 In at 2.70 and 2.73 Å and 6 Ca at 3.04 to 3.24 Å", "In": "4 Pd (2 at 2.70 and 2 at 2.73 Å) and 8 Ca at 3.41 to 3.46 Å [distorted icosahedron]"}, "lowest_mixture_of_other_formulas": [{"formula": "Ca3Pd3In", "space_group": "Cmcm", "share_of_atoms": 0.7, "formation_energy_eV_per_atom": -0.719, "structure_is_from": "Alexandria"}, {"formula": "CaPdIn", "space_group": "Pnma", "share_of_atoms": 0.3, "formation_energy_eV_per_atom": -0.771, "structure_is_from": "the Materials Project"}], "energy_above_that_mixture_meV_per_atom": -34}, "notes_on_the_results": {"notes": ["The formation energy is relative to fcc Ca, fcc Pd (ferromagnetic in r²SCAN, unlike the real metal; the moments lower it by about 10 meV per atom) and tetragonal In.", "The relaxed crystal is itself among the listed phases, one from the Materials Project, and the Materials Project or the COD lists a sample in its space group.", "No lower state came from starting with parallel spins.", "Its electrons could fill whole bands, but these overlap the next by at least 0.76 eV."]}, "run_times": {"relaxation_and_ground_state": ["r²SCAN single point, 2 runs (10 atoms): 13 s (144 k-points, light settings) and 21 s (48 k-points, spin-polarised) on 4 vCPUs (AMD EPYC).", "r²SCAN single point, 3 runs (10 atoms): from 9 s (405 k-points) to 20 s (144 k-points, spin-polarised, light settings) on 16 vCPUs (AMD EPYC), summing to 44 s.", "r²SCAN relaxation (10 atoms, 192 k-points, 4 steps): 34 s on 16 vCPUs (Intel Xeon).", "r²SCAN single point with band energies (10 atoms, 200 k-points, bands at 297 k-points): 14 s on 16 vCPUs (AMD EPYC).", "Together these used 27 vCPU-minutes."]}}